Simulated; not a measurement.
{"material": "P6₃/mmc Dy(0001) on Im-3m Mo(110)", "family": "joints between two conductors", "design": {"substrate": "Mo", "film": "Dy", "fit": 1}, "method": "One abrupt interface between two stoichiometric slabs in vacuum, at 0 K, with the film strained to the substrate. Indices are on the axes of each space group's standard setting. Each crystal was relaxed beforehand in r²SCAN+rVV10 in VASP. The learned potential PET-MAD ranked its faces and endings, and with D3 chose the arrangement, and but for magnetic metals and some other magnets set the film's thinning and inner displacements and each slab's far face, which DFT holds as they are. r²SCAN+rVV10 in our DFT code (PAW, 480 eV, dipole correction) relaxed up to 6 Å on each side of the interface, and the same atoms of each slab alone, for up to three pairs of endings. The values are those of the pair with the highest work of separation less the cost of its two cuts, which is the potential's less what the bare slabs gain in DFT.", "check_against_measurements": {"summary": "The works were compared with published values for 30 pairs. The 6 pairs of solid elements, whose values rest on estimated surface energies, were 0.27 J/m² off (root mean square), but the 24 of a metal on a carbide, nitride or boride, mostly measured as liquid drops and then raised by 28% (the median by which the solid metals' calculated surface energies exceed their liquids' measured surface tensions), were 1.3 J/m² too high on average, and their differences hardly beat predicting none (1.15 against 1.26 J/m²). The work functions of 41 faces, nearly all of elements, were 0.31 eV off, and 0.11 eV too low on average. Works between other compounds, and the distance, are unchecked. About a fifth of the library was added after this comparison: most of its magnets, ordered alloys and semimetals, every crystal of over 24 atoms, and those with Pr, Nd or a noble gas.", "properties": {"work of separation": {"bar": "missed, with an error in a change of 1.18 J/m², against a bar of 0.45 and 1.44 for predicting no change", "least_change_taken_as_resolved": "1.45 J/m²"}, "contact potential": {"bar": "missed, with an error in a change of 0.41 eV, against a bar of 0.30 and 0.82 for predicting no change", "least_change_taken_as_resolved": "0.45 eV"}}}, "warnings": ["The 4f electrons of Dy are held in the core, as for a trivalent atom, by pslibrary's PAW files with an added f projector that was set by agreement with VASP.", "Nothing tests how far the two crystals would react in time, or whether this interface could be grown. Other faces, endings or oxygen contents can give very different values."], "caution": "Some of these results are doubtful; see the notes after them.", "substrate": {"formula": "Mo", "space_group": "Im-3m", "lattice_lengths_A": [3.149, 3.149, 3.149], "face": "(110)", "cells_in_the_ending": 1, "outer_planes_before_relaxing": "Mo, Mo at 2.2 Å", "bare_work_function_eV": 4.7}, "film": {"formula": "Dy", "space_group": "P6_3/mmc", "lattice_lengths_A": [3.62, 3.62, 5.563], "face": "(0001)", "cells_in_the_ending": 1, "outer_planes_before_relaxing": "Dy, Dy at 2.8 Å", "note": "The lattice lengths are the unstrained crystal's, and the bare levels the strained film's.", "bare_work_function_eV": 3.37}, "fit": "5 cells of Dy(0001) on 8 of Mo(110), with [1-100] along [001], in 56.1 Å² and 73 atoms; the film is strained by +0.4% and −1.6% in the plane and +0.5% along its normal", "values": {"work_of_separation_J_per_m2": 3.56, "shortest_distance_across_A": 2.77, "contact_potential_eV": -1.32}, "standard_errors": {}, "definitions": {"work_of_separation_J_per_m2": "The energy to part the interface into two relaxed slabs, with the film still strained.", "shortest_distance_across_A": "The shortest distance between an atom of the substrate and one of the film.", "contact_potential_eV": "The film's work function less the substrate's, on the bare faces that join."}, "search": ["the learned potential PET-MAD, with D3's dispersion, relaxed 32 placings, and has a work of separation of 3.54 J/m² for this one", "Dy ends, before relaxing and in one cell of its face, in Dy, Dy at 2.8 Å", "the potential has no spin, and was given Y in place of Dy"], "other_endings": [], "bonding": "shortest distance across 2.77 Å (Dy–Mo, the film's atom first); contacts within 1.17 times their covalent radii and 0.7 Å of both atoms' shortest: Dy–Mo 25.0 per nm² at 2.77–3.42 Å", "structure": {"cell_A": [[-3.636, -5.142, 0.0], [5.454, -7.713, 0.0], [0.0, 0.0, 38.4]], "symbols": "Mo Mo Mo Mo Mo Mo Mo Mo Mo Mo Mo Mo Mo Mo Mo Mo Mo Mo Mo Mo Mo Mo Mo Mo Mo Mo Mo Mo Mo Mo Mo Mo Mo Mo Mo Mo Mo Mo Mo Mo Mo Mo Mo Mo Mo Mo Mo Mo Dy Dy Dy Dy Dy Dy Dy Dy Dy Dy Dy Dy Dy Dy Dy Dy Dy Dy Dy Dy Dy Dy Dy Dy Dy", "substrate_atoms": 48, "positions_from_the_learned_potential_A": [[1.82, -9.0, 6.69], [0.91, -10.28, 8.81], [1.82, -9.0, 11.04], [0.91, -10.29, 13.24], [1.83, -9.0, 15.49], [0.85, -10.3, 17.73], [0.91, -6.42, 6.69], [-0.0, -7.71, 8.81], [0.91, -6.43, 11.04], [-0.0, -7.71, 13.26], [0.89, -6.43, 15.48], [0.03, -7.63, 17.64], [-0.0, -3.85, 6.69], [-0.91, -5.14, 8.81], [0.0, -3.86, 11.04], [-0.91, -5.14, 13.26], [0.02, -3.86, 15.48], [-1.0, -5.17, 17.65], [4.54, -9.0, 6.69], [-1.82, -2.57, 8.81], [-0.91, -1.29, 11.04], [-1.82, -2.57, 13.25], [-0.9, -1.31, 15.49], [-1.73, -2.54, 17.67], [3.63, -6.42, 6.69], [2.73, -7.71, 8.81], [3.64, -6.43, 11.04], [2.73, -7.72, 13.26], [3.63, -6.41, 15.47], [2.7, -7.8, 17.63], [-0.91, -9.0, 6.69], [1.82, -5.14, 8.81], [2.73, -3.86, 11.04], [1.82, -5.14, 13.24], [2.73, -3.87, 15.48], [1.85, -5.13, 17.71], [-1.82, -6.42, 6.69], [0.91, -2.57, 8.81], [-1.82, -6.43, 11.04], [0.91, -2.57, 13.25], [-1.83, -6.4, 15.49], [0.93, -2.66, 17.7], [2.73, -11.57, 6.69], [-0.0, -0.0, 8.81], [-2.73, -3.86, 11.04], [5.45, -7.71, 13.25], [2.7, -11.57, 15.48], [1.8, -12.77, 17.69], [2.6, -10.56, 31.71], [0.52, -10.4, 28.96], [2.59, -10.54, 26.08], [0.53, -10.39, 23.22], [2.59, -10.62, 20.29], [0.41, -1.3, 31.71], [3.79, -8.85, 28.96], [0.41, -1.29, 26.08], [3.8, -8.84, 23.22], [0.41, -1.29, 20.31], [-0.31, -8.5, 31.71], [1.25, -3.2, 28.96], [-0.31, -8.49, 26.08], [1.26, -3.19, 23.22], [-0.39, -8.58, 20.27], [0.05, -4.9, 31.71], [-2.02, -4.74, 28.96], [0.05, -4.89, 26.08], [-2.02, -4.73, 23.23], [0.07, -4.83, 20.28], [2.96, -6.96, 31.71], [0.88, -6.8, 28.96], [2.96, -6.94, 26.08], [0.89, -6.79, 23.21], [3.02, -6.89, 20.26]], "relaxed_positions_A": [[1.82, -9.0, 6.69], [0.91, -10.28, 8.81], [1.82, -9.0, 11.04], [0.9, -10.29, 13.25], [1.83, -9.0, 15.47], [0.86, -10.29, 17.71], [0.91, -6.42, 6.69], [0.0, -7.71, 8.81], [0.91, -6.43, 11.04], [0.0, -7.71, 13.26], [0.89, -6.44, 15.47], [0.02, -7.65, 17.62], [-0.0, -3.85, 6.69], [-0.91, -5.14, 8.81], [0.0, -3.86, 11.04], [-0.92, -5.15, 13.26], [0.01, -3.86, 15.47], [-1.0, -5.18, 17.63], [4.54, -9.0, 6.69], [-1.82, -2.57, 8.81], [-0.91, -1.29, 11.04], [-1.81, -2.57, 13.26], [-0.91, -1.3, 15.47], [-1.74, -2.54, 17.65], [3.63, -6.42, 6.69], [2.73, -7.71, 8.81], [3.64, -6.43, 11.04], [2.72, -7.72, 13.26], [3.64, -6.42, 15.46], [2.71, -7.78, 17.58], [-0.91, -9.0, 6.69], [1.82, -5.14, 8.81], [2.73, -3.86, 11.04], [1.82, -5.14, 13.25], [2.72, -3.86, 15.47], [1.85, -5.14, 17.7], [-1.82, -6.42, 6.69], [0.91, -2.57, 8.81], [-1.82, -6.43, 11.04], [0.9, -2.58, 13.25], [-1.82, -6.42, 15.47], [0.92, -2.66, 17.68], [2.73, -11.57, 6.69], [0.0, -0.0, 8.81], [-2.73, -3.86, 11.04], [5.46, -7.7, 13.25], [2.71, -11.57, 15.48], [1.81, -12.77, 17.67], [2.63, -10.53, 31.49], [0.56, -10.37, 28.74], [2.63, -10.52, 25.86], [0.55, -10.38, 23.11], [2.58, -10.64, 20.23], [0.45, -1.27, 31.49], [3.83, -8.83, 28.74], [0.45, -1.26, 25.86], [3.82, -8.82, 23.1], [0.41, -1.29, 20.21], [-0.27, -8.47, 31.49], [1.29, -3.17, 28.74], [-0.28, -8.46, 25.86], [1.26, -3.17, 23.12], [-0.41, -8.61, 20.21], [0.09, -4.87, 31.49], [-1.99, -4.71, 28.74], [0.09, -4.86, 25.86], [-1.99, -4.73, 23.12], [0.08, -4.81, 20.21], [3.0, -6.93, 31.49], [0.92, -6.77, 28.74], [3.0, -6.92, 25.86], [0.92, -6.76, 23.09], [3.03, -6.89, 20.19]], "largest_force_eV_per_A": 0.042}, "notes_on_the_results": {"known_limit": "Where our DFT code holds a lanthanide's 4f shell in the core, it uses pslibrary's PAW files with an added f projector. That projector was set by agreement with VASP, so a repeat in VASP isn't wholly independent. "}, "run_times": ["structure search with the learned potential PET-MAD and D3 (73 atoms): 86 s on 16 vCPUs (AMD EPYC).", "r²SCAN+rVV10 relaxation of a slab in our DFT code, 3 runs (25 to 73 atoms): 29 to 207 s each on 16 vCPUs (AMD EPYC).", "r²SCAN+rVV10 single point of a slab in our DFT code, 3 runs (25 to 73 atoms): 17 to 208 s each on 16 vCPUs (AMD EPYC)."]}